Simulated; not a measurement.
{"formula": "EuGa2Te4", "space_group": "Cccm", "property": "Bader charges", "method": {"name": "r²SCAN+rVV10, with Bader's analysis of the density", "program": "our DFT code", "known_error": "In our tests on over 100 crystals, our DFT code's and VASP's mean charges of an element differed by 0.01 e in the median, and by about 0.3 e at most, in perchlorates, where our DFT code's match a calculation with all the electrons."}, "notes": ["A Bader charge is not an oxidation state: in a salt it's usually smaller, and in an alloy it also counts how the atoms share the space.", "Our own script averages the atoms' charges, and gives any maximum of the density on a bond between two like atoms of a non-metal or metalloid to those atoms.", "Electrons between the atoms, as in an electride, count as an atom's unless the density has a maximum there.", "The values leave out spin–orbit coupling.", "The remaining notes are on the crystal's structure and ground state.", "r²SCAN can make the volume of a compound of divalent Eu 5% too small."], "caution": "The crystal's structure or ground state is in some doubt; see the notes after the results.", "values": {"mean_charges_e": {"Eu": 1.46, "Ga": 0.69, "Te": -0.71}, "mean_basin_volumes_Å3": {"Eu": 22.7, "Ga": 16.6, "Te": 41.2}}, "structure": {"cell": {"a": 6.726, "b": 11.493, "c": 11.546}, "sites": [["Eu", "4a", 0, 0, 0.25], ["Ga", "8l", 0.0014, 0.2591, 0], ["Te", "8k", 0.25, 0.25, 0.1768], ["Te", "8l", 0.2359, 0.9264, 0]], "relaxed_in": "r²SCAN+rVV10", "starting_structure": "a calculated one from the Materials Project"}, "ground_state": {"method": "r²SCAN+rVV10", "program": "our DFT code", "energy_above_hull_meV_per_atom": 0, "magnetic_order": "antiferromagnetic", "kind_of_order_is_decided_in_this_method": false}, "notes_on_the_results": {"notes": ["The remaining notes are on the crystal's structure and ground state.", "Learned potentials relaxed some other structures of this formula and put them higher, and DFT didn't calculate them, so one may still be lower.", "The magnetic order is undecided, since the lowest states are too close to rank with confidence.", "r²SCAN puts europium's filled 4f states too high, which often closes a gap. In that functional the crystal's electrons nearly fill whole bands, so the real one may well be a semiconductor.", "Spin–orbit coupling takes the ground state's density of states at the Fermi level from 0.23 to 0.00 per eV per atom.", "r²SCAN+rVV10 can choose the wrong magnetic order in a metal."]}, "run_times": {"this_property": ["Our DFT code, r²SCAN+rVV10 single point with Bader charges (28 atoms, 90 k-points, spin-polarised): 2.3 min on 16 vCPUs (AMD EPYC)."]}}